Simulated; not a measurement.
{"step": "Mo(CH2CHCH2)Cp(CO)2* + O* → MoCp(CO)2* + CH2CH(CH2)O*", "abbreviations": {"Cp": "cyclopentadienyl, C5H5"}, "face": "Mo(110)", "about": "Part of a network of reactions for the thermal atomic layer deposition of Mo on itself. The slab was cut from the crystal at rev-vdW-DF2's lattice (a = 3.149 Å), and is 6.7 Å thick, with its lowest 50% of atoms held. In rev-vdW-DF2's tests of this slab with Cl, CO and an adatom, a finer k-mesh than the energies' moved an energy of adsorption by up to 0.03 eV (1.5%), a wider cell (where the site was the same) by 0.02 eV (0.8%), and more held layers by 0.02 eV (0.9%), where the percentages are of those energies' mean size. ", "method": "Plane-wave PAW DFT in our DFT code. rev-vdW-DF2 made the structures and vibrations, from starts that learned potentials proposed, and r²SCAN+rVV10, optB88-vdW and RPBE are single points on those structures. optB88-vdW is close kin to rev-vdW-DF2, so their agreement shows little, and RPBE has no dispersion, so it binds large fragments too weakly. A star marks what is adsorbed. Each fragment is alone in its cell on a clean face, where a film that grows is crowded and rough. Energies are electronic, with no zero-point energy unless they say so. The slab is Mo100, with its lowest 50 atoms held, in a cell of 1.75 nm² by 25 Å, with a dipole correction. Its k-mesh is 2×2 shifted for structures and 3×3 for energies, which are extrapolated from a Gaussian smearing of 0.2 eV. Each energy had a search for lower electronic states. rev-vdW-DF2's also tested for a magnet, and the other methods have spin only where it found one. Wavenumbers are with the slab held still, so by the reduced mass the stretch of a bond to one of its atoms is too low, by up to about half where that atom is much the lighter. Reactants and products are each at their lowest found, and apart, from runs that aren't among those timed here. For a metal complex that any cycle doses, a whole silane, H2, O2, O3 and N2O, that is only among the forms in which it lands from the gas. Atoms count as bonded within 1.22 times the sum of their covalent radii plus 0.1 Å, and hollows of different stacking aren't told apart.", "search": "The learned potential PET-MAD began 64 scans, and refined the lowest. Another learned potential climbed from 32 copies of the lowest tops. DFT tried 2 of the lowest paths, and a lower one may exist. Moves between sites and conformers are taken to be faster than the step. One calculator jumped between all these structures, which is the likely cause of any warning on its trajectory's energy.", "known_errors": ["Against 15 barriers of small molecules on Ru, Rh, Ir and NiAl, derived from measurements (three are those of functionals that match molecular beams, one of them RPBE), the mean absolute error was 0.41 eV (46% of the mean size) in rev-vdW-DF2, 0.50 (55%) in r²SCAN+rVV10, 0.35 (39%) in optB88-vdW and 0.16 (18%) in RPBE. On average rev-vdW-DF2 put the 7 from the gas 0.56 eV (77%) too low, the 5 splittings on the surface 0.29 eV (31%) too low and the 3 recombinations 0.28 eV (22%) too high. In rev-vdW-DF2, 29 differences between them of over 0.2 eV (0.87 on average) were 58% off, and 86% had the right sign. So rev-vdW-DF2 missed our pass mark (0.2 eV and 25%, with differences under 50% off and 85% right in sign). RPBE met it. Trends between faces are barely tested. No measured case had a halogen, a precursor or a large ligand, or was on Mo or a silicide.", "In all 26 whole reactions that were checked against tabulated enthalpies (of metal halides, carbonyls and RuO₄), all four methods put the way from the gaseous precursor to the film too far uphill, by a mean 1.6 to 1.9 eV a molecule (47% to 57% of the mean size). Their spread doesn't show this error, and how it's shared among the steps is unknown.", "A random 162 steps were searched again on PET-MAD alone, about three times as hard and from another seed. In rev-vdW-DF2 its top was over 0.1 eV lower (about 14% of a typical barrier) in 24, and that much higher in 11. Only 10 of the lower ones were converged saddles that lead to the products, and those were at most 0.5 eV lower.", "As a test of the program alone, VASP made r²SCAN+rVV10 single points on the same structures for 1099 steps of smaller fragments without spin. Its barriers differed from our DFT code's by a mean 0.004 eV (0.6% of their mean size), and by at most 0.03."], "outcome": "On the lowest proposed path DFT couldn't converge this step's saddle, so the barrier is only an estimate, which may be too high or too low. The top is no stationary point: DFT relaxed it with its reacting coordinates held where PET-MAD's path was highest, and with springs on any other bond within the adsorbate that was about to part. ", "reaction_energy_eV": {"rev-vdW-DF2": 0.59, "r²SCAN+rVV10": 0.54, "optB88-vdW": 0.57, "RPBE": 0.46, "range": "0.13 eV, 24% of their mean size (0.05 eV without RPBE)", "signs": "agree"}, "in_rev-vdW-DF2": {"apart": {"Mo(CH2CHCH2)Cp(CO)2*": "Mo to 4 Mo; C to 3 Mo (×3); H to 1 Mo; C to 1 Mo; C to 2 Mo; O to 1 Mo; O to 2 Mo", "O*": "O to 3 Mo", "MoCp(CO)2*": "Mo to 4 Mo; C to 3 Mo (×2); O to 2 Mo (×2)", "CH2CH(CH2)O*": "C to 2 Mo (×2); C to 1 Mo; O to 3 Mo"}, "at_the_top": {"bonds_to_the_slab_Å": {"Mo1–Mo(s)": [2.61, 2.74, 3.08, 3.08], "C2–Mo(s)": [2.18, 2.59], "C5–Mo(s)": [2.33, 2.37], "C7–Mo(s)": [2.15, 2.65], "C20–Mo(s)": [2.14, 2.25, 2.38], "O21–Mo(s)": [2.14, 2.43], "C22–Mo(s)": [2.16, 2.23, 2.43], "O23–Mo(s)": [2.18, 2.38], "O24–Mo(s)": [2.0, 2.12, 2.15]}, "own_bonds_Å": {"C2–C5": 1.48, "C5–C7": 1.58, "Mo1–C10": 2.34, "Mo1–C12": 2.37, "C10–C12": 1.43, "Mo1–C14": 2.37, "C12–C14": 1.43, "Mo1–C16": 2.34, "C14–C16": 1.43, "Mo1–C18": 2.33, "C10–C18": 1.43, "C16–C18": 1.43, "Mo1–C20": 2.08, "C20–O21": 1.36, "Mo1–C22": 2.05, "C22–O23": 1.35}, "bader_charge_e": -3.63, "bader_charges_e": {"Mo1": 1.01, "C2": -0.32, "C5": -0.12, "C7": -0.4, "C10": -0.12, "C12": -0.13, "C14": -0.13, "C16": -0.13, "C18": -0.13, "C20": -0.25, "O21": -1.07, "C22": -0.22, "O23": -1.08, "O24": -1.01}, "work_function_eV": {"clean": 4.84, "with_it": 4.23}, "d_band_centre_of_the_bonded_atoms_when_clean_eV": -0.2, "largest_move_of_a_slab_atom_Å": 0.14}}, "notes": ["Whatever has over nine atoms other than H is in a wider cell than the rest. Each energy is taken against its own cell's clean slab."], "run_times": ["a search for a fragment's poses with the learned potential PET-MAD (123 atoms): 1,533 s on 16 vCPUs (AMD EPYC).", "a search for a step's saddles with the learned potential PET-MAD (124 atoms): 7,026 s on 16 vCPUs (AMD EPYC).", "rev-vdW-DF2 search for a saddle and its ends in our DFT code, with the learned potential PET-MAD choosing the steps (124 atoms): 3,186 s on 16 vCPUs (AMD EPYC).", "rev-vdW-DF2 relaxation of a slab in our DFT code (100 atoms): 112 s on 16 vCPUs (AMD EPYC).", "rev-vdW-DF2 single point on a slab in our DFT code, with a search for lower electronic states, 3 runs (100 to 124 atoms): 64 to 1,114 s each on 16 vCPUs (AMD EPYC).", "r²SCAN+rVV10 single point on a slab in our DFT code, with a search for lower electronic states, 2 runs (100 to 124 atoms): 253 to 376 s each on 16 vCPUs (AMD EPYC).", "optB88-vdW single point on a slab in our DFT code, with a search for lower electronic states, 2 runs (100 to 124 atoms): 78 to 210 s each on 16 vCPUs (AMD EPYC).", "RPBE single point on a slab in our DFT code, with a search for lower electronic states, 2 runs (100 to 124 atoms): 63 to 130 s each on 16 vCPUs (AMD EPYC).", "searches for saddles and their ends with a learned potential, and not DFT (124 atoms): 21 s on one shared H100.", "rev-vdW-DF2 force constants of an adsorbate by finite differences in our DFT code, 4 runs (124 atoms): 1,769 to 2,174 s each on 16 vCPUs (AMD EPYC)."]}